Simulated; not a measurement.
{"formula": "CaLa2Cu2O6", "space_group": "I4/mmm", "property": "altermagnetism and spin splitting", "method": {"name": "r²SCAN", "program": "dft", "known_error": "Its classing of a given order agreed with a second analysis for all 137 antiferromagnets in our tests, so it is as sure as the calculated order and structure."}, "notes": ["The remaining notes are on the crystal's structure and ground state.", "r²SCAN can choose the wrong magnetic order, or give one to a crystal that really has none."], "caution": "The crystal's structure or ground state is in some doubt; see the notes after the results.", "structure": {"cell": {"a": 3.804, "c": 19.385}, "sites": [["Ca", "2a", 0, 0, 0], ["La", "4e", 0, 0, 0.1749], ["Cu", "4e", 0, 0, 0.42], ["O", "4e", 0, 0, 0.295], ["O", "8g", 0, 0.5, 0.0818]], "relaxed_in": "r²SCAN", "starting_structure": "a calculated one from the Open Quantum Materials Database"}, "values": {"is_altermagnet": false, "largest_spin_moment_within_a_sphere_μB": 0.49}, "ground_state": {"method": "r²SCAN", "program": "dft", "energy_above_hull_meV_per_atom": 9, "magnetic_order": "antiferromagnetic"}, "notes_on_the_results": {"notes": ["In the calculated order, spins are opposed in all of the Cu–Cu pairs at 3.10 Å and in all at 3.80 Å. The real crystal's pattern can be another.", "It isn't an altermagnet, since a translation takes one spin's atoms to the other's, which makes the two spins' bands the same at every k-point. None of the orders that were searched is one.", "The remaining notes are on the crystal's structure and ground state.", "Without a U, the gap in r²SCAN of a compound with moments on an open d shell can be several times too narrow."]}}